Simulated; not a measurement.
{"formula": "BaErCuSe3", "space_group": "Cmcm", "property": "phonon spectrum", "method": {"name": "harmonic phonons by finite displacements in r²SCAN+rVV10", "program": "Our DFT code for the forces and phonopy 4.13 for the interpolation, with our own scripts for the force constants and sums", "known_error": "In our tests of r²SCAN on insulators without moments, the highest optical frequency at Γ, without any longitudinal shift, was typically 1.3% from the measured one (91 crystals) and the entropy at 298 K 1.2% (62), with nine in ten within about 6 and 4%, but one soft polar mode was 30% too low."}, "notes": ["The force constants are from frozen waves at 6 distinct wavevectors, on a superlattice that is at least 8 Å across.", "The LO–TO splitting is from Born charges and ε∞ found by perturbation theory in our DFT code with r²SCAN.", "The optical frequencies at Γ are without the shift of the longitudinal modes.", "On a superlattice under 10 Å across the displacements may be off by 5% or more, since it has few of the long waves on which they rest.", "The sums over the modes are given whether or not the crystal survives to each temperature, and leave out anharmonicity and thermal expansion.", "The sums also lack the part of the 4f electrons that are held in the core.", "An instability between the calculated wavevectors could be missed, as could a weak one to a uniform strain.", "The Debye temperature is that of a Debye spectrum with the same mean frequency, and can lie far from the usual one, which rests on the sound waves.", "The dispersion's lines are in the reciprocal axes of the conventional cell, and run from Γ up to the wave that doubles the primitive cell. A point with * is interpolated, which is least sure for the lowest branches, and can make a real mode imaginary. At ζ = 0 the longitudinal modes have their shift for that direction. On a superlattice under 10 Å across, a low mode with * can be off by half or more, as one was in our test of HfVGe.", "Wavevectors q are in the reciprocal axes of the conventional cell. After ≡ comes the shortest equivalent one.", "Our tests of these vibrations against measurement had no crystal with a partly filled 4f shell in the core.", "The remaining notes are on the crystal's structure and ground state.", "Er is calculated as trivalent, with its 4f electrons held in the core, so their moment and levels are left out. Its PAW file is pslibrary's, regenerated with an added f projector that was set by agreement with VASP.", "r²SCAN+rVV10 puts Cu's and Ag's filled d levels too high, so such a compound's gap is typically 0.6 to 1.1 eV too narrow, and can close."], "structure": {"cell": {"a": 4.121, "b": 13.897, "c": 10.49}, "sites": [["Ba", "4c", 0, 0.2536, 0.25], ["Er", "4a", 0, 0, 0], ["Cu", "4c", 0, 0.5329, 0.25], ["Se", "4c", 0, 0.9325, 0.25], ["Se", "8f", 0, 0.366, 0.5594]], "relaxed_in": "r²SCAN+rVV10", "starting_structure": "a calculated one from the Open Quantum Materials Database"}, "values": {"has_imaginary_modes": false, "highest_frequency_cm-1": 215, "optical_frequencies_at_gamma_cm-1": [48, 53, 57, 65, 65, 73, 83, 85, 86, 88, 92, 92, 97, 106, 121, 129, 133, 134, 138, 146, 152, 162, 164, 164, 165, 166, 170, 175, 182, 184, 186, 191, 197], "highest_longitudinal_frequency_at_gamma_cm-1": 215, "frequencies_at_zone_boundary_cm-1": {"q = (1, 0, 0) ≡ (0, 1, 0)": [24, 42, 45, 55, 57, 59, 59, 63, 65, 71, 79, 83, 84, 86, 102, 103, 103, 131, 132, 132, 134, 135, 147, 151, 164, 165, 165, 166, 170, 173, 176, 180, 186, 195, 196, 199], "q = (0, 0, 1/2)": [27, 27, 33, 33, 57, 57, 64, 64, 81, 81, 86, 86, 92, 92, 101, 101, 103, 103, 130, 130, 136, 136, 156, 156, 163, 163, 165, 165, 169, 169, 178, 178, 187, 187, 209, 209], "q = (1, 0, 1/2) ≡ (0, 1, 1/2)": [41, 41, 50, 50, 57, 57, 61, 61, 74, 74, 81, 81, 85, 85, 97, 97, 114, 114, 131, 131, 134, 134, 154, 154, 162, 162, 165, 165, 170, 170, 176, 176, 194, 194, 202, 202], "q = (1/2, 1/2, 0)": [56, 59, 63, 63, 71, 72, 74, 79, 81, 81, 87, 92, 93, 98, 103, 113, 115, 135, 135, 145, 146, 148, 148, 152, 156, 159, 167, 172, 173, 174, 179, 180, 180, 182, 184, 193], "q = (1/2, 1/2, 1/2)": [58, 58, 67, 67, 73, 73, 79, 79, 83, 83, 91, 91, 95, 95, 100, 100, 124, 124, 139, 139, 147, 147, 153, 153, 155, 155, 170, 170, 172, 172, 176, 176, 184, 184, 193, 193]}, "dispersion_cm-1": {"(ζ, 0, 0)": {"ζ = 0": [0, 0, 0, 48, 53, 57, 65, 66, 73, 83, 85, 86, 88, 92, 92, 97, 106, 121, 129, 134, 138, 146, 152, 160, 162, 164, 165, 166, 171, 175, 182, 184, 186, 191, 194, 197], "ζ = 1/2*": [58, 58, 63, 68, 69, 71, 74, 79, 81, 81, 84, 91, 93, 100, 103, 108, 127, 127, 135, 146, 146, 148, 149, 152, 155, 159, 168, 171, 173, 174, 179, 180, 181, 183, 183, 193], "ζ = 1": [24, 42, 45, 55, 57, 59, 59, 63, 65, 71, 79, 83, 84, 86, 102, 103, 103, 131, 132, 132, 134, 135, 147, 151, 164, 165, 165, 166, 170, 173, 176, 180, 186, 195, 196, 199]}, "(0, ζ, 0)": {"ζ = 0": [0, 0, 0, 48, 53, 57, 65, 65, 73, 83, 85, 86, 88, 92, 93, 97, 121, 124, 129, 133, 134, 138, 146, 152, 162, 164, 164, 165, 169, 175, 182, 183, 184, 191, 197, 202], "ζ = 1/2*": [18, 29, 40, 46, 54, 57, 61, 62, 65, 82, 83, 84, 86, 86, 98, 101, 116, 127, 129, 133, 133, 136, 146, 152, 163, 163, 165, 166, 169, 176, 179, 182, 184, 193, 197, 201], "ζ = 1": [24, 42, 45, 55, 57, 59, 59, 63, 65, 71, 79, 83, 84, 86, 102, 103, 103, 131, 132, 132, 134, 135, 147, 151, 164, 165, 165, 166, 170, 173, 176, 180, 186, 195, 196, 199]}, "(0, 0, ζ)": {"ζ = 0": [0, 0, 0, 50, 53, 57, 65, 65, 73, 84, 85, 86, 88, 92, 97, 100, 106, 121, 129, 133, 134, 138, 152, 159, 162, 164, 164, 165, 166, 171, 182, 184, 186, 186, 197, 215], "ζ = 1/4*": [13, 17, 31, 43, 46, 61, 65, 69, 72, 85, 86, 87, 88, 92, 98, 100, 105, 114, 129, 132, 135, 137, 153, 159, 162, 164, 164, 166, 166, 170, 180, 180, 187, 187, 202, 214], "ζ = 1/2": [27, 27, 33, 33, 57, 57, 64, 64, 81, 81, 86, 86, 92, 92, 101, 101, 103, 103, 130, 130, 136, 136, 156, 156, 163, 163, 165, 165, 169, 169, 178, 178, 187, 187, 209, 209]}}, "density_of_states": {"bin_width_cm-1": 20, "percent_of_modes": [0, 2, 8, 14, 17, 7, 8, 14, 19, 10, 1]}, "mean_frequency_cm-1": 123, "mean_frequency_by_element_cm-1": {"Ba": 85, "Er": 103, "Cu": 115, "Se": 144}, "debye_temperature_of_the_mean_frequency_K": 235, "widest_gap_cm-1": 0, "zero_point_energy_meV_per_atom": 22.8, "vibrational_free_energy_meV_per_atom": {"50 K": 22, "100 K": 16, "200 K": -9, "298 K": -46, "600 K": -203, "1000 K": -472}, "vibrational_entropy_J_per_K_mol_atoms": {"50 K": 5.9, "100 K": 16.3, "200 K": 31.2, "298 K": 40.7, "600 K": 57.8, "1000 K": 70.5}, "isochoric_heat_capacity_J_per_K_mol_atoms": {"50 K": 10.7, "100 K": 19.1, "200 K": 23.2, "298 K": 24.1, "600 K": 24.7, "1000 K": 24.9}, "isochoric_specific_heat_at_298_K_J_per_g_K": 0.239, "mean_on_site_force_constant_N_per_m": {"Ba": 67, "Er": 122, "Cu": 57, "Se": 105}, "rms_displacement_along_one_axis_at_298_K_Å": {"Ba": 0.106, "Er": 0.088, "Cu": 0.119, "Se": 0.091}, "rms_displacement_along_one_axis_at_0_K_Å": {"Ba": 0.041, "Er": 0.035, "Cu": 0.052, "Se": 0.042}, "rms_displacement_by_axis_at_298_K_Å": {"Ba": {"a": 0.086, "b": 0.101, "c": 0.127}, "Er": {"a": 0.085, "b": 0.095, "c": 0.084}, "Cu": {"a": 0.127, "b": 0.117, "c": 0.114}, "Se": {"a": 0.088, "b": 0.093, "c": 0.091}}}, "ground_state": {"method": "r²SCAN+rVV10", "program": "our DFT code", "energy_above_hull_meV_per_atom": 0, "magnetic_order_without_4f_moments": "none"}, "notes_on_the_results": {"notes": ["The zone's boundary is listed only where a wave doubles the cell. The softest mode there has 36% of its kinetic energy on Er, 36% on Se and 22% on Ba, and moves the atoms mostly along c. Er moves furthest.", "The spectrum has no gap wider than 6 cm⁻¹."]}, "run_times": {"this_property": ["Our DFT code, r²SCAN+rVV10 single point (12 atoms, 96 k-points): 35 s on 4 vCPUs (AMD EPYC).", "Our DFT code, r²SCAN+rVV10 single point, 55 runs: from 17 s (12 atoms, 96 k-points) to 65 s (24 atoms, 48 k-points) on 16 vCPUs (AMD EPYC), summing to 37 min.", "Our DFT code, r²SCAN DFPT permittivity and Born charges with their ground state (12 atoms, 96 k-points, 96-point k-mesh for the field's response in a reduced basis): 6.2 min on 16 vCPUs (AMD EPYC).", "phonopy, phonon spectrum and thermal properties from given force constants (12 atoms): 5 s on 4 vCPUs (Intel Xeon).", "phonopy, phonon density of states from given force constants (12 atoms): 3 s on 4 vCPUs (Intel Xeon).", "phonopy, phonon dispersion from given force constants (12 atoms): 2 s on 4 vCPUs (Intel Xeon).", "Together these used 12 vCPU-hours."]}}